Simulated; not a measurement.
{"material": "amorphous In₅₈Sn₁₉W₁₄Si₉ oxide", "family": "amorphous oxide semiconductors", "design": {"base": "In", "second": "W", "second_percent": 14, "third": "Si", "third_percent": 9, "fourth": "Sn", "fourth_percent": 19}, "nominal_atomic_percent": {"In": 20.35, "O": 64.91, "Si": 3.16, "Sn": 6.67, "W": 4.91}, "method": "One cell of this glass, which learned potentials quenched from the melt and DFT then relaxed. One cell's values scatter about the glass's. Springs kept the hot anions from pairing. So fast a quench leaves more disorder than a real glass has, and the composition may really crystallise or unmix. VASP then calculated the cells in r²SCAN+rVV10 at one k-point, without spin. A cell counts as relaxed if no force is over 0.15 eV/Å. A learned potential proposes how the ions follow a strain or a field, and directions in which it slides are pinned. That can leave one cell's modulus a fifth too high. The moduli are Voigt's averages, an upper bound. Neighbours are counted within 1.32 times the cation's usual distance to its three nearest anions, and their means are over the cations. The mean bond length averages each kind of bond's median. The formation energy is from the elements' crystals and molecules, whose runs had their own cutoff and k-meshes, with no correction. The electrons' responses are plain r²SCAN's. The spectrum is of independent electrons on a finer mesh, with the empty bands raised by HSE06's shift. Tauc's line is fitted where α is 30,000 to 200,000 per cm, and no gap is given where it ends well below the cells' lowest transitions. The index is at 633 nm, from ε∞ in a finite field, with that spectrum's dispersion.", "check_against_measurements": {"summary": "Against measurements on dense films and bulk glasses of oxides and oxynitrides, this method's mean error, and its root-mean-square error in a change, were: density 1% low and 5% (45 cases); Young's modulus 18% low and 21% (29 cases); index 1% high and 3% (34 cases); dielectric constant κ 3% low and 37% (76 cases); Tauc gap 13% low and 23% (31 cases, and 1 with no value). Over amorphous materials of all sorts, they were 1% high and 2% for 50 bond lengths, and 1% high and 13% for 53 coordination numbers. No formation energy or thermal conductivity was compared.", "properties": {"density": {"bar": "met", "least_change_taken_as_resolved": "12%"}, "Young's modulus": {"bar": "missed, with an error in a change of 21% (23% among films), against a bar of 11% and 64% for predicting no change", "least_change_taken_as_resolved": "26%"}, "refractive index": {"bar": "missed, with an error in a change of 4.1% among films, against a bar of 3.5% and 19% for predicting no change", "least_change_taken_as_resolved": "7%"}, "dielectric constant κ": {"bar": "missed, with an error in a change of 37% (45% among films), against a bar of 15% and 90% for predicting no change", "least_change_taken_as_resolved": "57%"}, "mean bond length": {"bar": "missed, with an error in a change of 2.7% among films, against a bar of 2% and 22% for predicting no change", "least_change_taken_as_resolved": "4%"}, "mean coordination number": {"bar": "missed, with an error in a change of 13% (15% among films), against a bar of 10% and 69% for predicting no change", "least_change_taken_as_resolved": "17%"}}}, "atoms_in_the_cell": {"In": 20, "O": 63, "Si": 3, "Sn": 6, "W": 5}, "density_g_per_cm3": 6.497, "youngs_modulus_gpa": 84.89, "mean_coordination": 5.529, "mean_bond_length_angstrom": 2.064, "formation_energy_ev_per_atom": -1.978, "bulk_modulus_gpa": 96.554, "shear_modulus_gpa": 31.36, "failures": [], "structure_from_the_learned_potential": {"cubic_cell_side_angstrom": 10.911, "positions_angstrom": {"In": [[0.667, 2.656, 0.734], [6.859, 3.647, 5.678], [2.376, 9.594, 4.61], [6.005, 6.026, 1.785], [7.288, 0.297, 5.223], [5.078, 8.548, 10.197], [4.993, 5.984, 7.875], [8.986, 3.917, 3.192], [1.122, 5.056, 3.419], [6.638, 0.319, 10.358], [9.863, 10.661, 9.736], [4.181, 1.39, 5.235], [8.452, 3.257, 10.825], [1.123, 1.332, 7.054], [10.045, 4.361, 6.254], [10.574, 7.356, 9.131], [7.512, 8.863, 7.547], [9.247, 7.177, 1.625], [1.05, 4.365, 8.938], [6.14, 8.629, 3.712]], "O": [[4.927, 3.359, 0.772], [7.48, 4.614, 9.722], [7.797, 0.266, 7.27], [5.983, 1.819, 5.951], [0.882, 0.311, 5.226], [6.146, 6.715, 10.669], [2.99, 7.81, 5.887], [7.286, 10.466, 3.248], [10.702, 3.287, 4.4], [0.609, 3.313, 7.248], [4.021, 5.579, 1.43], [1.529, 10.551, 8.278], [2.48, 2.416, 5.386], [2.104, 0.347, 2.859], [4.767, 1.368, 3.15], [0.557, 0.567, 0.036], [5.267, 1.75, 9.499], [2.668, 5.44, 7.389], [5.291, 5.128, 6.047], [1.551, 7.845, 7.965], [3.287, 7.481, 10.651], [9.612, 8.146, 3.473], [8.538, 10.561, 0.407], [8.83, 7.743, 6.208], [7.071, 6.719, 8.251], [10.132, 5.414, 2.34], [7.665, 2.197, 3.669], [6.704, 9.479, 9.308], [1.012, 6.15, 10.164], [1.587, 3.16, 2.485], [1.597, 6.471, 1.915], [7.019, 1.72, 1.043], [10.154, 1.061, 8.087], [5.272, 6.608, 3.777], [1.253, 8.788, 3.015], [4.186, 9.51, 3.403], [3.888, 10.132, 9.276], [5.34, 10.086, 0.77], [10.457, 0.101, 2.568], [2.38, 9.844, 0.755], [7.272, 4.349, 1.871], [10.662, 8.739, 0.755], [0.645, 8.53, 5.65], [7.272, 7.578, 2.232], [4.569, 4.371, 9.093], [8.118, 1.651, 9.435], [9.541, 9.011, 8.577], [8.468, 2.901, 6.988], [8.399, 4.814, 5.033], [2.568, 2.208, 9.099], [2.411, 4.178, 10.734], [10.486, 3.504, 10.171], [2.958, 5.411, 4.583], [6.503, 9.272, 5.678], [9.301, 10.375, 5.197], [4.552, 7.915, 8.154], [5.263, 3.982, 3.9], [3.296, 1.413, 0.499], [9.542, 2.444, 1.608], [0.503, 5.908, 5.235], [10.892, 5.906, 7.62], [3.479, 10.513, 6.162], [8.853, 6.795, 10.424]], "Si": [[4.569, 5.352, 4.542], [7.444, 6.214, 9.77], [8.605, 1.536, 7.865]], "Sn": [[8.492, 0.682, 2.121], [6.006, 2.789, 2.429], [2.391, 0.318, 9.979], [1.159, 1.83, 3.97], [3.098, 9.213, 7.668], [3.935, 10.886, 1.925]], "W": [[0.762, 9.873, 1.729], [4.134, 2.955, 10.114], [1.698, 6.617, 6.486], [2.552, 6.05, 0.493], [9.837, 8.706, 5.126]]}}, "structure_relaxed_by_dft": {"cubic_cell_side_angstrom": 10.866, "positions_angstrom": {"In": [[0.693, 2.647, 0.741], [6.822, 3.652, 5.669], [2.392, 9.538, 4.624], [5.979, 6.006, 1.765], [7.235, 0.327, 5.23], [5.08, 8.517, 10.16], [4.983, 5.968, 7.868], [8.934, 3.913, 3.194], [1.125, 5.053, 3.36], [6.639, 0.312, 10.319], [9.846, 10.586, 9.681], [4.122, 1.432, 5.215], [8.434, 3.251, 10.803], [1.129, 1.295, 7.023], [9.985, 4.332, 6.225], [10.571, 7.336, 9.06], [7.445, 8.8, 7.503], [9.219, 7.16, 1.595], [1.067, 4.321, 8.882], [6.132, 8.607, 3.696]], "O": [[4.919, 3.356, 0.771], [7.456, 4.578, 9.676], [7.722, 0.282, 7.273], [5.915, 1.846, 5.956], [0.895, 0.233, 5.203], [6.121, 6.668, 10.604], [3.01, 7.801, 5.875], [7.271, 10.433, 3.255], [10.554, 3.167, 4.408], [0.588, 3.274, 7.214], [3.994, 5.562, 1.437], [1.493, 10.466, 8.277], [2.395, 2.412, 5.343], [2.08, 0.377, 2.79], [4.737, 1.374, 3.149], [0.564, 0.549, 0.07], [5.262, 1.733, 9.46], [2.66, 5.385, 7.358], [5.268, 5.141, 6.024], [1.596, 7.772, 7.931], [3.291, 7.423, 10.533], [9.595, 8.177, 3.41], [8.534, 10.515, 0.415], [8.742, 7.686, 6.119], [7.074, 6.675, 8.191], [10.091, 5.392, 2.322], [7.59, 2.22, 3.707], [6.739, 9.41, 9.31], [0.998, 6.092, 10.116], [1.579, 3.162, 2.509], [1.581, 6.496, 1.883], [6.991, 1.706, 1.066], [10.111, 1.042, 8.041], [5.244, 6.614, 3.75], [1.278, 8.76, 3.013], [4.169, 9.484, 3.406], [3.898, 10.1, 9.24], [5.339, 10.047, 0.783], [10.438, 0.128, 2.604], [2.398, 9.784, 0.752], [7.246, 4.338, 1.868], [10.639, 8.71, 0.716], [0.632, 8.404, 5.635], [7.246, 7.566, 2.198], [4.532, 4.357, 9.056], [8.099, 1.661, 9.422], [9.511, 8.961, 8.487], [8.422, 2.905, 6.971], [8.341, 4.84, 5.014], [2.556, 2.177, 9.042], [2.406, 4.134, 10.711], [10.458, 3.48, 10.133], [2.914, 5.488, 4.615], [6.438, 9.257, 5.66], [9.255, 10.352, 5.225], [4.618, 7.918, 8.092], [5.162, 3.989, 3.871], [3.283, 1.431, 0.498], [9.519, 2.437, 1.626], [0.481, 5.815, 5.182], [0.005, 5.888, 7.545], [3.444, 10.523, 6.187], [8.84, 6.761, 10.365]], "Si": [[4.54, 5.376, 4.535], [7.433, 6.18, 9.715], [8.564, 1.54, 7.849]], "Sn": [[8.471, 0.679, 2.124], [5.968, 2.791, 2.435], [2.388, 0.301, 9.945], [1.074, 1.775, 3.939], [3.101, 9.158, 7.645], [3.928, 10.85, 1.922]], "W": [[0.771, 9.841, 1.724], [4.118, 2.931, 10.076], [1.707, 6.551, 6.403], [2.539, 6.02, 0.468], [9.789, 8.676, 5.099]]}}, "run_times": ["melt and quench on the learned potential PET-MAD-S 1.6 (with VASP's single points, to correct its pressure), 6 runs (97 to 100 atoms): 3,397 to 5,958 s each on 16 vCPUs (AMD EPYC, Intel Xeon).", "r²SCAN+rVV10 relaxation in VASP, 6 runs (97 to 100 atoms): 509 to 5,503 s each on 16 vCPUs (AMD EPYC, Intel Xeon).", "r²SCAN response to a field in VASP, 4 runs (97 to 100 atoms): 2,225 to 5,005 s each on 16 vCPUs (AMD EPYC, Intel Xeon).", "r²SCAN+rVV10 force constants in VASP, 4 runs (97 to 100 atoms): 877 to 1,408 s each on 16 vCPUs (AMD EPYC, Intel Xeon).", "r²SCAN+rVV10 elastic constants in VASP, 6 runs (97 to 100 atoms): 932 to 1,996 s each on 16 vCPUs (AMD EPYC).", "HSE06 levels in VASP, 4 runs (97 to 100 atoms): 343 to 493 s each on 16 vCPUs (AMD EPYC).", "r²SCAN optical spectrum in VASP, 4 runs (97 to 100 atoms): 1,405 to 1,611 s each on 16 vCPUs (AMD EPYC).", "r²SCAN response to a field in VASP (again, by damped steps, as the Born charges had missed their sum rule) (97 atoms): 7,266 s on 16 vCPUs (AMD EPYC)."]}